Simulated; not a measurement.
{"formula": "NaCl", "space_group": "Fm-3m", "property": "the elastic constants, and the bulk, shear and Young's moduli", "method": {"name": "small strains, starting from the crystal as relaxed in revTPSS", "program": "VASP 6.6.1", "run_in": "revTPSS", "as_run": ["VASP strained the relaxed crystal, in revTPSS."], "in_general": "The cell is strained slightly along each independent direction, its atoms are relaxed, and the elastic constants are read from the stresses, in the ground state's own method and magnetic order. The moduli are Hill's means for a dense polycrystal at 0 K. They say how a perfect crystal gives at first, and nothing of when it yields or breaks. Our DFT code, VASP or ABINIT gives the forces and stresses, and our own scripts fit the constants to them. Outside our DFT code they also relax the atoms, and they correct VASP's stress for its cutoff."}, "notes": ["VASP strained the relaxed crystal, in revTPSS."], "values": {"bulk_modulus_in_GPa": 24, "shear_modulus_in_GPa": 15, "Young's_modulus_in_GPa": 38}, "structure": {"cell": {"a": 5.658}, "sites": [["Na", "4a", 0, 0, 0], ["Cl", "4b", 0.5, 0.5, 0.5]], "relaxed_in": "revTPSS", "starting_structure": "a measured one from the Crystallography Open Database"}, "notes_on_the_results": {"notes": ["Elastic constants in GPa (atoms relaxed under strains of about 1%): C₁₁ = 51.5, C₁₂ = 10.2, C₄₄ = 12.3.", "A polycrystal, by Hill's mean: bulk modulus 24.0 GPa, shear modulus 15.2 GPa, Young's modulus 37.6 GPa, Poisson's ratio 0.24."]}, "run_times": {"this_calculation": ["The learned potential PET-OMat, finite-difference Hessian to precondition DFT's relaxation, 2 runs (2 atoms): 1 s each on 4 vCPUs (AMD EPYC).", "VASP, revTPSS relaxation in a fixed cell for the elastic constants, 2 runs (2 atoms, 7×7×7 k-mesh, 1 step): 40 to 51 s each on 4 vCPUs (AMD EPYC).", "Together these used 6.2 vCPU-minutes."]}}